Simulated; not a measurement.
{"formula": "MgMnSe2", "space_group": "R-3m", "property": "Bader charges", "method": {"name": "r²SCAN, with Bader's analysis of the density", "program": "our DFT code", "known_error": "In our tests on over 100 crystals, our DFT code's and VASP's mean charges of an element differed by 0.01 e in the median, and by about 0.3 e at most, in perchlorates, where our DFT code's match a calculation with all the electrons."}, "notes": ["A Bader charge is not an oxidation state: in a salt it's usually smaller, and in an alloy it also counts how the atoms share the space.", "Our own script averages the atoms' charges, and gives any maximum of the density on a bond between two like atoms of a non-metal or metalloid to those atoms.", "The remaining notes are on the crystal's structure and ground state.", "r²SCAN can choose the wrong magnetic order, or give one to a crystal that really has none."], "caution": "The crystal's structure or ground state is in some doubt; see the notes after the results.", "structure": {"cell": {"a": 3.865, "c": 18.921}, "sites": [["Mg", "3a", 0, 0, 0], ["Mn", "3b", 0, 0, 0.5], ["Se", "6c", 0, 0, 0.2495]], "relaxed_in": "r²SCAN", "starting_structure": "a calculated one from the Alexandria database"}, "values": {"mean_charges_e": {"Mg": 1.68, "Mn": 1.22, "Se": -1.45}, "mean_basin_volumes_Å3": {"Mg": 6.1, "Mn": 12.5, "Se": 31.5}}, "ground_state": {"method": "r²SCAN", "program": "our DFT code", "energy_above_hull_meV_per_atom": 37, "magnetic_order": "antiferromagnetic"}, "notes_on_the_results": {"notes": ["The remaining notes are on the crystal's structure and ground state.", "Another structure of this formula, one built by analogy with a form of MgZnSe₂, in space group Pna2_1, lies 31 meV per atom below the crystal.", "A non-collinear magnetic order, of which none was calculated, is likely to be lower.", "Without a U, the gap in r²SCAN of a compound with moments on an open d shell can be several times too narrow."]}, "run_times": {"this_property": ["Our DFT code, r²SCAN single point with Bader charges (16 atoms, 128 k-points, spin-polarised): 43 s on 16 vCPUs (Intel Xeon)."]}}